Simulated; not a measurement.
{"formula": "Ba2NiPoO6", "space_group": "C2/m", "property": "band gap", "method": {"name": "HSE06, without phonons or spin–orbit coupling, but for the values that name the coupling", "program": "dft", "known_error": "In our tests on 44 magnetic insulators of 3d metals, HSE06 missed the measured gap, mostly an edge of absorption, by 0.7 eV on average, and was usually too wide."}, "notes": ["Whether the gap is direct is judged in the zone of the magnetic cell, which is twice as large as the crystal's primitive cell and folds its bands.", "That is with the moments along c, and is only an estimate, since a magnet's band edges may be other states in the two methods.", "The remaining notes are on the crystal's structure and ground state.", "Nearly all the compounds of Po from which the hull is built are copies of like elements' compounds, so a missing competing phase is likelier than usual.", "r²SCAN+U can choose the wrong magnetic order, or give one to a crystal that really has none."], "structure": {"cell": {"a": 10.236, "b": 5.9, "c": 10.481, "beta": 110.71}, "sites": [["Ba", "4i", 0.1268, 0, 0.379], ["Ba", "4i", 0.2761, 0, 0.8488], ["Ni", "4i", 0.4149, 0, 0.218], ["Po", "2a", 0, 0, 0], ["Po", "2d", 0, 0.5, 0.5], ["O", "4i", 0.2147, 0, 0.0885], ["O", "4i", 0.3777, 0, 0.6159], ["O", "8j", 0.0103, 0.2416, 0.8631], ["O", "8j", 0.1191, 0.2663, 0.6349]], "relaxed_in": "r²SCAN+U (U = 2.4 eV on Ni)", "starting_structure": "a guess, made by putting other elements into another crystal's structure, with its cell estimated from like compounds, by learned potentials and a fit to DFT's volumes"}, "values": {"band_gap_eV": 2.09, "gap_type": "direct", "least_direct_gap_eV": 2.09, "band_gap_with_spin_orbit_eV": 2.12, "sizes_of_the_largest_moments_within_atomic_spheres_μB": {"Ni": 1.67}}, "ground_state": {"method": "r²SCAN+U", "program": "dft", "energy_above_hull_meV_per_atom": 16, "band_gap_eV": 1.3, "band_gap_with_spin_orbit_eV": 1.33, "magnetic_order": "antiferromagnetic"}, "notes_on_the_results": {"notes": ["The gap with spin–orbit coupling is HSE06's, plus the 0.03 eV that the coupling adds to the gap in r²SCAN+U on this structure.", "The remaining notes are on the crystal's structure and ground state.", "The crystal's relaxation began in space group R-3m with 20 atoms in the primitive cell, and didn't keep that symmetry.", "The crystal lies 16 meV per atom above another structure of this formula, one built by analogy with a form of Ba₂NiUO₆, in space group Fm-3m."]}, "run_times": {"this_property": ["HSE06 single point with band energies (40 atoms, 12 k-points, bands at 3 k-points, spin-polarised): 1.9 min on 32 vCPUs (Intel Xeon)."]}}